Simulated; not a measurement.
{"formula": "TiNi15Zn4", "space_group": "P4/mmm", "property": "magnetic ground state among collinear orders", "method": {"name": "r²SCAN", "program": "dft", "known_error": "On metals of V to Ni other than oxides and halides in our tests, it told rightly whether a magnet has a net moment or is an antiferromagnet in 82 of 96, made strong magnets' net moments 14% too large on average, and gave moments to 13 of 22 that have no magnetic order. Its competing phases and elements may have used any of our builds. Put on one zero, their energies agreed within 0.13 meV per atom in nine of ten, but about one magnetic run in fifty ended in another state."}, "notes": ["The moments are spins alone, and a site's is that within a sphere whose radius is about 0.4 of its atom's shortest bond.", "A label such as Ni1 counts that element's sites, in the structure's order.", "Moments that are too large can reverse the polarisation's sign, as they do in iron.", "In our tests r²SCAN made most magnetic metals' net moments too large, a few by over half. A weak moment can be several times too large, and even a large one may not be real."], "caution": "Some of these results are doubtful; see the notes after them.", "structure": {"cell": {"a": 3.545, "c": 17.652}, "sites": [["Ti", "1a", 0, 0, 0], ["Ni", "1c", 0.5, 0.5, 0], ["Ni", "2e", 0, 0.5, 0.5], ["Ni", "2h", 0.5, 0.5, 0.201], ["Ni", "2h", 0.5, 0.5, 0.4006], ["Ni", "4i", 0, 0.5, 0.1014], ["Ni", "4i", 0, 0.5, 0.3008], ["Zn", "2g", 0, 0, 0.2019], ["Zn", "2g", 0, 0, 0.4004]], "relaxed_in": "r²SCAN", "starting_structure": "a calculated one from the Alexandria database"}, "values": {"magnetic_order": "ferromagnetic", "kind_of_order_is_decided_in_this_method": false, "net_moment_μB_per_formula_unit": 5.89, "magnetisation_T": 0.31, "site_moments_μB": {"Ti": -0.16, "Ni1": 0.18, "Ni2": 0.53, "Ni3": 0.54, "Ni4": 0.52, "Ni5": 0.33, "Ni6": 0.54}, "spin_polarisation_at_fermi_level_percent": -62, "list_of_orders": [{"order": "parallel spins", "energy_meV_per_magnetic_atom": 0}, {"order": "spins opposed in none of the Ni3–Ni6 pairs at 2.50 Å, none of the Ni4–Ni6 pairs at 2.50 Å, none of the Ni4–Ni4 pairs at 3.51 Å and all of the Ni5–Ni5 pairs at 3.58 Å (0.3 to 0.6 μB on only 93% of the Ni)", "energy_meV_per_magnetic_atom": 2.6}, {"order": "spins opposed in none of the Ni3–Ni6 pairs at 2.50 Å, none of the Ni4–Ni6 pairs at 2.50 Å, all of the Ni4–Ni4 pairs at 3.51 Å and all of the Ni5–Ni5 pairs at 3.58 Å (0.3 to 0.6 μB on only 4/5 of the Ni)", "energy_meV_per_magnetic_atom": 11.4}]}, "ground_state": {"method": "r²SCAN", "program": "dft", "energy_above_hull_meV_per_atom": 13}, "notes_on_the_results": {"notes": ["By their coarse meshes of k-points, the list's energies can be several meV off.", "The polarisation is averaged over about 0.1 eV, and is negative since it favours the minority spin.", "The magnetic order is undecided, since the lowest states are too close to rank with confidence. One of them has opposed spins and no net moment, and the values are for another.", "This is the lowest state found from 43 collinear starts. The list's distances and energies, per magnetic atom, are from rougher runs with fewer k-points, on the structure relaxed from parallel spins. With the full k-points, and relaxed only where that promised a gain, the best other state lies 2.6 meV per magnetic atom higher. The list leaves out further states, from +17.7 up. The atoms that count as magnetic here are 93% of the Ni."]}}